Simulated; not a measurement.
{"formula": "TlIr(SO4)2", "space_group": "P-3", "property": "orbital make-up of the electronic states", "method": {"name": "r²SCAN, with Löwdin's projections of the states", "program": "our DFT code", "known_error": "In our tests on 61 crystals, our DFT code and VASP agreed within 0.05 eV on a centre and 1 point on a share nine times in ten, but another choice of orbitals often changes a share by 10 to 60% of itself, and typically moves a centre by 0.1 eV, or by 0.3 for an early metal's d and 0.7 for a metal's p."}, "notes": ["Our DFT code projects the states on free atoms' orbitals, made orthogonal by Löwdin's method, and our own script averages over energy, so counts and shares are approximate.", "A shell's centre is the mean energy of the middle 80% of its filled states, over all its element's atoms, and its marks are the means around their 10% and 90% points. Its count includes its share of the bonds, so a formally empty shell has one too.", "What a shell has below the lowest energy that is counted, as in the 2s bands of N, O and F, is left out, so its count can be short.", "Energies are from the valence-band top, and states are counted down to −12 eV, or −17 for Tl 6s. A shell may have gaps between its marks, so its centre is a mean and needn't be a level. Weight in a distant band can pull a mark far out, and the centre too.", "The shares of the highest filled and the lowest empty state are means over any states that are degenerate with them. Those within 0.3 eV can differ, since a flatter band nearby can outweigh that state.", "The rest of the states lies in shells that aren't named, such as most elements' outer s, or in no orbital, as between the atoms. Most metals' empty p shells aren't projected on, so their neighbours' counts and shares take in part of that weight.", "These states are calculated without spin–orbit coupling, which would split Ir 5d and Tl 6p.", "The remaining notes are on the crystal's structure and ground state.", "In our tests on compounds of Rh, Ir, Pd, Pt or Au with oxygen or a halogen, the gap in r²SCAN was typically 30 to 50% narrower than HSE06's, which may itself be too wide."], "structure": {"cell": {"a": 4.744, "c": 8.579}, "sites": [["Tl", "1a", 0, 0, 0], ["Ir", "1b", 0, 0, 0.5], ["S", "2d", "1/3", "2/3", 0.2972], ["O", "2d", "1/3", "2/3", 0.1274], ["O", "6g", 0.0449, 0.3598, 0.3535]], "relaxed_in": "r²SCAN", "starting_structure": "a calculated one from the Open Quantum Materials Database"}, "values": {"filled_shells": {"Tl 6s": {"electrons_per_atom": 2.0, "centre_eV": -3.34, "lower_mark_eV": -5.9, "upper_mark_eV": -1.8}, "Tl 6p": {"electrons_per_atom": 0.4, "centre_eV": -5.12, "lower_mark_eV": -9.4, "upper_mark_eV": -2.4}, "Ir 5d": {"electrons_per_atom": 7.1, "centre_eV": -1.97, "lower_mark_eV": -7.7, "upper_mark_eV": 0.0}, "S 3p": {"electrons_per_atom": 1.2, "centre_eV": -8.01, "lower_mark_eV": -9.4, "upper_mark_eV": -4.4}, "O 2p": {"electrons_per_atom": 4.8, "centre_eV": -4.87, "lower_mark_eV": -9.2, "upper_mark_eV": -2.1}}, "shares_within_0.3_eV_of_the_valence_band_top_percent": {"Ir 5d": 66, "O 2p": 31, "S 3p": 1, "the rest": 2}, "shares_within_0.3_eV_of_the_conduction_band_bottom_percent": {"Ir 5d": 60, "O 2p": 22, "S 3p": 4, "Tl 6p": 1, "the rest": 13}, "shares_of_the_highest_filled_state_percent": {"Ir 5d": 64, "O 2p": 33, "S 3p": 1, "the rest": 1}, "shares_of_the_lowest_empty_state_percent": {"Ir 5d": 60, "O 2p": 18, "S 3p": 5, "Tl 6p": 3, "the rest": 14}}, "ground_state": {"method": "r²SCAN", "program": "our DFT code", "energy_above_hull_meV_per_atom": 0, "magnetic_order": "none"}, "run_times": {"this_property": ["Our DFT code, r²SCAN single point with density of states (12 atoms, 108 k-points, 1,372-point k-mesh for the density of states): 19 s on 16 vCPUs (Intel Xeon)."]}}